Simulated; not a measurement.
{"property": "capture of carriers at a defect's level", "host": "wurtzite AlN", "formula": "AlN", "space_group": "P6_3mc", "defect": "Re on a site of Al", "symbol": "Re_Al", "level": "(0/-1)", "method": "Every value is calculated by DFT, and not measured, in our plane-wave PAW DFT code. Each is under its method's name: the screened hybrid HSE06; DD-r²SCAN, which is r²SCAN with a share of 1/ε∞ = 0.236 of unscreened exact exchange; the middle-range hybrid HISS; or plain r²SCAN, whose gap is too narrow. The cell has 160 sites, on r²SCAN's lattice, with one mean-value k-point and smooth cutoffs centred on 480 eV (HSE06 and HISS) and 510 eV (DD-r²SCAN and r²SCAN). Each charge's start came from a search of many sites, shapes and spins in r²SCAN and HSE06. HSE06 relaxed those starts. To find two states that a downhill path joins, one charge's structure is then given the other charge and relaxed. Each method relaxed both states at those spins, and followed each along the line through the minima, with closed shells kept unpolarised. Lower electronic states were searched for at both minima's structures, and not at the other points. The points take a looser SCF tolerance than the default, which moved a test's energy by under 0.2 meV. Where the carrier leaves its orbital on the defect, the difference of the two curves is extended as a straight line. Levels have Kumagai and Oba's correction (Phys. Rev. B 89, 195205), and count from that method's own band edges. The ions beyond the cell are added, as a second vibration that a point charge displaces, to the relaxation energies, Huang–Rhys factors, light, barriers and cross-sections. Cross-sections follow Alkauskas, Yan and Van de Walle (Phys. Rev. B 90, 075202), on each method's anharmonic curves. All take HSE06's electron–phonon coupling with the bands within 26 meV of the edge, uncorrected for the cell's charge, and a point charge's Sommerfeld factor at HSE06's harmonic mean mass. That analysis is by our own code. There is no spin–orbit coupling, dispersion term, vibrational entropy or narrowing of the gap by vibrations.", "lab_check": {"result": "This kind missed most of the marks that were set before it was compared with measurements. Only its levels passed. The figures are HSE06's, mostly for Si, Ge and GaN, and no gate oxide or silicon nitride was checked.", "levels": "Passed in HSE06 and DD-r²SCAN, and missed in the other two. 55 of 57 were found, and missed by 0.13 eV on average (10% of the gap), and by up to 0.67. DD-r²SCAN's missed by 0.13, HISS's by 0.18 and r²SCAN's by 0.28. Differences within a host missed by 0.14 eV, which is 90% of their mean size, though those over 0.2 eV had the right sign in 93% of pairs. The only three in oxides (Ga₂O₃ and ZnO) were all about 0.4 eV too shallow (34 to 71% of their depth). HSE06's gaps of GaN and AlN are 8% too narrow, and the other hybrids' 5 to 16% too wide. Oxides' gaps may be further off.", "relaxation_energies": "Missed. 20 were too large by 0.17 eV on average (53% of the measured mean), as an offset and not a factor, and the other hybrids' were larger still. In GaN about 0.07 eV of that comes from how the measured ones are defined. Changes within a host were good to 28%, and those over 0.1 eV had the right sign in 96% of pairs. Ten phonon energies were 37% too low, largely as they leave out the ions beyond the cell.", "light": "Missed. All 16 energies were too low, by 0.45 eV on average (17%; DD-r²SCAN's missed by 12% and HISS's by 11%) and by up to 1.3 in ZnO, though changes over 0.2 eV within a host all had the right sign. Ten widths in GaN were within 11% on average, but their order was unreliable.", "cross_sections": "Missed badly. 30 of 44 got a value. The 16 that release under three times their relaxation energy were off by a median factor of 10, and by up to 10⁵. The other 14 were off by a median factor of about 6,000, and by up to 10¹⁰ or more, nearly all too low, as were all 7 at attractive centres.", "barriers": "Missed. The cross-sections' own had a value for only 11, which missed by 0.02 eV on average, or as much as their size. Of the 16 classical barriers on the curves, 8 were under 0.1 eV, and the rest were 0.12 to 2.3 eV. So a high barrier or a small cross-section here doesn't show that the real capture is slow."}, "known_error": "A random sample, of 69 levels of 25 defects, was repeated in HSE06 in a cell about twice as large, at one k-point. In gaps over 2 eV the levels moved by 0.3% of the gap on average, the relaxation energies by 1.5% of their mean and the barriers by 5% of theirs. In narrower gaps those were 1.3%, 7% and 27%, the last mostly in a few cases. Cross-sections typically moved under twofold, but at worst by over 10⁵ (in Ge). By the later, fuller set of those repeats, about one in nine distances between the minima, and one in seven Huang–Rhys factors, moved by 10% or more. Searching 26 crossings in all coordinates changed their barriers by about 20% of their mean, and lowered 5 by over 0.1 eV. In a small cell, VASP's HSE06 repeated 172 sums of the two relaxation energies to 0.3% of their mean in the wider gaps, and to 0.5% in the narrower. In one more it ended in another electronic state, and was 55% higher. A barrier that rests on an extended curve is rough. Searching 47 defects again, with three times the random moves, found a state that was over 0.1 eV lower at 5 of their 154 stable charges (3%), all in oxides.", "definitions": "Q is the mass-weighted distance along the straight line from the higher charge's minimum (x = 0) to the lower's (x = 1). A charge's relaxation energy is its energy at the other's structure above its own minimum. Its phonon energy is from the cell's curvature along Q about that minimum, and its Huang–Rhys factor counts the phonons in its relaxation. A barrier on the curves is the least classical energy at which the two states meet, with the carrier at its band's edge. Tunnelling or a crossing off the line can make a real activation energy far lower, and a repulsive centre's field adds to it. Marcus's is (released − λ)²/4λ, for the mean relaxation energy λ, where the two are within twofold. A capture is inverted if it releases more than the final charge's relaxation energy. Light's energies are vertical ones, between the level and that band's edge. They're given where they lie in the gap and both charges keep the carrier on the defect, and don't show that it glows. A width is at half height, for a Gaussian. It takes one vibration along the line for all those in the cell, and so is narrower than they would give wherever soft and stiff ones both take part. A cross-section is for direct capture by many phonons alone, into one final structure, and is the coefficient over √(3kT/m), with the density-of-states mass. It leaves out capture through excited or hydrogen-like states, other vibrations, Auger capture and light, so a real one can be far larger. The carrier is taken to be in its band, though many oxides trap holes by themselves. A host's atom between the sites, with an empty site beside it, has sometimes just swung aside by about 1 Å, with its bonds whole. A small v is a vacancy.", "notes_with_values_in_HSE06_unless_they_name_another_method": ["Some of these results are doubtful; see the notes after them."], "band_gap_eV": {"HSE06": 5.59, "DD-r²SCAN": 6.65, "HISS": 6.62, "r²SCAN": 4.91}, "level_above_valence_band_eV": {"HSE06": 4.61, "DD-r²SCAN": 5.09, "HISS": 5.13, "r²SCAN": 4.06}, "distance_between_the_minima_u½Å": {"HSE06": 1.55, "DD-r²SCAN": 1.37, "HISS": 1.47, "r²SCAN": 1.48}, "longest_move_of_an_atom_Å": {"HSE06": 0.13, "DD-r²SCAN": 0.13, "HISS": 0.13, "r²SCAN": 0.13}, "part_of_each_relaxation_energy_from_ions_beyond_the_cell_eV": 0.2, "states": [{"charge": 0, "net_spin_μB": 0, "structure_in_HSE06": "One Re lies 0.41 Å from a 4-fold site of Al, with 5 N at 1.99 to 2.57 Å.", "relaxation_energy_eV": {"HSE06": 0.77, "DD-r²SCAN": 0.81, "HISS": 0.83, "r²SCAN": 0.75}, "phonon_energy_meV": {"HSE06": 46, "DD-r²SCAN": 54, "HISS": 51, "r²SCAN": 47}, "Huang_Rhys_factor": {"HSE06": 14.0, "DD-r²SCAN": 13.0, "HISS": 14.0, "r²SCAN": 13.0}}, {"charge": -1, "net_spin_μB": 1, "structure_in_HSE06": "One Re lies 0.45 Å from a 4-fold site of Al, with 5 N at 2.03 to 2.56 Å.", "relaxation_energy_eV": {"HSE06": 0.69, "DD-r²SCAN": 0.75, "HISS": 0.76, "r²SCAN": 0.67}, "phonon_energy_meV": {"HSE06": 41, "DD-r²SCAN": 49, "HISS": 46, "r²SCAN": 42}, "Huang_Rhys_factor": {"HSE06": 14.0, "DD-r²SCAN": 13.0, "HISS": 14.0, "r²SCAN": 13.0}}], "electron_capture": {"reaction": "Re_Al(0) + e⁻ → Re_Al(-1)", "centre": "neutral", "energy_released_eV": {"HSE06": 0.98, "DD-r²SCAN": 1.56, "HISS": 1.48, "r²SCAN": 0.85}, "barrier_rests_on_an_extended_curve_in": "HSE06 and HISS", "barrier_on_the_curves_eV": {"HSE06": 0.04, "r²SCAN": 0.01}, "Marcus's_barrier_eV": {"HSE06": 0.02, "DD-r²SCAN": 0.19, "HISS": 0.15, "r²SCAN": 0.01}, "emitted_light_eV": {"HSE06": 0.29, "DD-r²SCAN": 0.81, "HISS": 0.73, "r²SCAN": 0.18}, "its_width_at_0_K_eV": {"DD-r²SCAN": 0.51, "HISS": 0.51}, "absorbed_light_that_frees_the_carrier_eV": {"HSE06": 1.76, "DD-r²SCAN": 2.37, "HISS": 2.31, "r²SCAN": 1.6}, "direct_multiphonon_cross_section_at_300_K_cm²": {"HSE06": 9.5e-16, "DD-r²SCAN": 1.7e-17, "HISS": 4.6e-17, "r²SCAN": 1.3e-15}, "its_range_among_the_hybrids_in_decades": 1.7, "in_HSE06": {"coupling_eV_per_u½Å": 0.024, "coupling_taken_at": "Re_Al(-1)", "Sommerfeld_factor_at_300_K": 1.0, "coefficient_at_300_K_cm³_per_s": 2e-08, "cross_section_cm²": {"150 K": 1.2e-15, "450 K": 8.6e-16}, "its_activation_energy_near_300_K_eV": -0.01}}, "hole_capture": {"reaction": "Re_Al(-1) + h⁺ → Re_Al(0)", "centre": "attractive", "energy_released_eV": {"HSE06": 4.61, "DD-r²SCAN": 5.09, "HISS": 5.13, "r²SCAN": 4.06}, "barrier_on_the_curves_eV": {"HSE06": "over 2.5", "DD-r²SCAN": "over 2.5", "HISS": "over 2.5", "r²SCAN": "over 2.5"}, "Marcus's_barrier_eV": {"HSE06": "over 2.5", "DD-r²SCAN": "over 2.5", "HISS": "over 2.5", "r²SCAN": "over 2.5"}, "emitted_light_eV": {"HSE06": 3.84, "DD-r²SCAN": 4.28, "HISS": 4.3, "r²SCAN": 3.31}, "its_width_at_0_K_eV": {"HSE06": 0.52, "DD-r²SCAN": 0.55, "HISS": 0.55, "r²SCAN": 0.52}, "absorbed_light_that_frees_the_carrier_eV": {"HSE06": 5.3, "DD-r²SCAN": 5.84, "HISS": 5.89, "r²SCAN": 4.72}, "doubts_on_the_cross_section": "In HSE06 the capture releases over three times its relaxation energy, where one vibration gives far too little, and other routes usually take over. An attractive centre often captures much faster through its hydrogen-like states.", "direct_multiphonon_cross_section_at_300_K_cm²": {"HSE06": "under 1e-24", "DD-r²SCAN": "under 1e-24", "HISS": "under 1e-24", "r²SCAN": "under 1e-24"}, "in_HSE06": {"coupling_eV_per_u½Å": 0.0016, "coupling_taken_at": "Re_Al(0)", "Sommerfeld_factor_at_300_K": 16.0}}, "agreement_between_methods": {"the_level_lies": {"in the gap's upper half": "HSE06, DD-r²SCAN, HISS and r²SCAN"}, "the_lower_barrier_on_the_curves_is": {"the electron's": "HSE06, DD-r²SCAN, HISS and r²SCAN"}, "the_electron's_capture_is": {"inverted": "HSE06, DD-r²SCAN, HISS and r²SCAN"}, "the_hole's_capture_is": {"inverted": "HSE06, DD-r²SCAN, HISS and r²SCAN"}, "range_of_λ_among_the_hybrids_as_percent_of_its_mean": 8}, "atoms_in_HSE06": {"orbital_that_takes_the_carrier": "By Löwdin's projections at x = 0.5 and one k-point, which can make like atoms differ, it has 58% on Re1 (mostly d), 7% on N3 (mostly p), 6% on N1 (mostly p) and 6% on N2 (mostly p), and 1% on the half of the atoms that is furthest from the defect.", "bonds_and_near_distances_that_change_most_Å_from_0_to_-1": ["N1–Re1 1.992 → 2.099", "N2–Re1 1.992 → 2.099", "Al2–N1 1.871 → 1.817", "Al1–N2 1.871 → 1.818", "N4–Re1 2.229 → 2.276", "N3–Re1 1.994 → 2.035"], "columns": "atom | place at x = 0, in Å from the defect's middle | move to x = 1, in Å | moments at x = 0 and 1, in μB | Bader charges likewise", "nearest_atoms": ["Re1 | 0.00 0.00 0.00 | 0.00 0.09 -0.03 | 0.00 0.64 | 1.31 0.92", "N1 | 1.71 -0.99 -0.21 | 0.04 -0.07 0.01 | 0.00 0.06 | -2.19 -2.28", "N2 | -1.71 -0.99 -0.21 | -0.04 -0.06 0.01 | 0.00 0.06 | -2.19 -2.27", "N3 | 0.00 1.98 -0.21 | 0.00 0.13 -0.01 | 0.00 0.01 | -2.19 -2.28", "N4 | 0.00 0.00 2.23 | 0.00 0.01 0.02 | 0.00 0.01 | -2.24 -2.28", "Al1 | -1.58 -2.74 0.44 | 0.02 -0.01 -0.01 | 0.00 0.03 | 2.48 2.48", "Al2 | 1.58 -2.74 0.44 | -0.02 -0.01 -0.01 | 0.00 0.03 | 2.48 2.48"]}, "curves_in_HSE06": {"columns": "x | Q in u½Å | the cell's energy in eV above its own minimum, of Re_Al(0) | of Re_Al(-1). Brackets mark a point that the curve leaves out, as one charge's electrons are changing their state there or before it, and a dash one that wasn't obtained.", "points": ["-2.02 | -3.14 | 2.599 | –", "-1.49 | -2.32 | 1.403 | –", "-0.99 | -1.53 | 0.606 | –", "-0.49 | -0.76 | 0.145 | (1.063)", "0.00 | 0.00 | 0.000 | 0.491", "0.25 | 0.39 | 0.037 | 0.277", "0.50 | 0.78 | 0.147 | 0.124", "0.75 | 1.16 | 0.326 | 0.031", "1.00 | 1.55 | 0.574 | 0.000", "1.53 | 2.38 | 1.311 | 0.140", "2.10 | 3.26 | 2.395 | 0.598", "2.69 | 4.17 | 3.800 | 1.395", "3.32 | 5.15 | 5.586 | 2.591"]}, "host_crystal": {"primitive_cell_Å": ["3.1071 0.0000 0.0000", "-1.5536 2.6908 0.0000", "0.0000 0.0000 4.9789"], "supercell_matrix": [[-4, 0, 0], [1, -2, 2], [2, 5, 0]], "nearest_image_Å": 12.4, "means_over_directions_in_r²SCAN": {"optical_permittivity": 4.24, "static_permittivity": 8.23, "mean_longitudinal_optical_phonon_meV": 113}, "masses_of_one_band_and_valley_in_HSE06": {"electron": {"density_of_states": 0.3, "harmonic_mean": 0.3}, "hole": {"density_of_states": 1.6, "harmonic_mean": 0.64}}}, "notes_on_the_results": {"notes_with_values_in_HSE06_unless_they_name_another_method": ["This Re_Al(-1) lies 0.27 eV above the lowest that was found at that charge, which has a net spin of 5 μB against this one's 1. The level between the two charges' lowest states is at 4.34 eV from the valence band's edge.", "One carrier changes the net spin by only 1 μB, so no single capture joins the two charges' lowest states."]}, "run_times": ["HSE06 relaxation and search for lower electronic states in our DFT code, 4 runs (160 atoms): 21 to 61 s each on one H100.", "HSE06 in our DFT code: both charges' relaxations, the points of both curves, and the searches for lower electronic states (160 atoms): 224 s on one H100.", "HSE06 relaxation of the perfect supercell, and band edges in the primitive cell, in our DFT code (160 atoms): 16 s on one H200.", "HSE06 electron–phonon couplings with the band edges in our DFT code (160 atoms): 104 s on one H100.", "DD-r²SCAN in our DFT code: both charges' relaxations, the points of both curves, and the searches for lower electronic states (160 atoms): 304 s on one H100.", "DD-r²SCAN relaxation of the perfect supercell, and band edges in the primitive cell, in our DFT code (160 atoms): 17 s on one H200.", "HISS in our DFT code: both charges' relaxations, the points of both curves, and the searches for lower electronic states (160 atoms): 289 s on one H100.", "HISS relaxation of the perfect supercell, and band edges in the primitive cell, in our DFT code (160 atoms): 34 s on one H200.", "r²SCAN in our DFT code: both charges' relaxations, the points of both curves, and the searches for lower electronic states (160 atoms): 784 s on 32 vCPUs (AMD EPYC 9755).", "r²SCAN relaxation of the perfect supercell, and band edges in the primitive cell, in our DFT code (160 atoms): 12 s on one H200."]}